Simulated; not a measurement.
{"formula": "La6MgGe2S14", "space_group": "P3", "property": "Seebeck coefficient against doping and temperature", "of": {"carriers": "holes"}, "method": {"name": "Boltzmann equation at a constant relaxation time, on r²SCAN's bands with spin–orbit coupling", "program": "The DFT code and BoltzTraP2 26.3.1", "known_error": "In our only tests with gaps over 1 eV in r²SCAN, on three oxides and TiCoSb, whose gaps reach 2.2 eV, it fell short of all 14 measured coefficients, typically by a third. Our checks add no k-points between the lines that a note describes, so a value can occasionally be off by several times what they show, above all where many bands cross near an edge, as in a supercell."}, "notes": ["Each mass is that of one parabolic band with as many holes and the same conductivity or Seebeck coefficient.", "The values without an axis are for grains of all orientations side by side.", "While one sign of carrier conducts, the coefficient depends on how the relaxation time changes with energy, and not on its length. The second set of values has scattering in proportion to the density of states, which in doped crystals missed measurements by more, nearly always falling short, and sometimes had the wrong sign.", "The highest power factor is sought among the dopings of 10¹⁷ to 10²¹ per cm³ that give the coefficient the carriers' own sign, and leave the Fermi level within 0.5 eV of the gap.", "Doping only moves the Fermi level in the static crystal's bands, which is crude at 10²¹ per cm³. Phonon drag and polarons are left out, and whether the crystal can be so doped or so heated isn't calculated.", "The remaining notes are on the crystal's structure and ground state.", "The gap in r²SCAN is typically 20 to 30% too narrow, by our tests."], "values": {"net_doping_per_cm3": [1e+18, 1e+19, 1e+20, 1e+21], "seebeck_coefficient_microvolt_per_K": {"300 K": [480, 287, 127, 41], "600 K": [603, 406, 222, 87], "900 K": [679, 481, 289, 126]}, "seebeck_coefficient_with_scattering_by_density_of_states_microvolt_per_K": {"300 K": [412, 218, 54, -16], "600 K": [514, 317, 130, -3], "900 K": [585, 387, 193, 31]}, "seebeck_coefficient_by_axis_microvolt_per_K": {"a": {"300 K": [494, 301, 139, 40], "600 K": [613, 416, 229, 87], "900 K": [684, 486, 293, 128]}, "c": {"300 K": [474, 280, 120, 42], "600 K": [598, 401, 218, 87], "900 K": [676, 478, 286, 126]}}, "conductivity_over_relaxation_time_1e18_per_ohm_m_s": {"300 K": [0.033, 0.33, 2.7, 13], "600 K": [0.021, 0.21, 1.9, 11], "900 K": [0.014, 0.14, 1.3, 9.2]}, "conductivity_over_relaxation_time_by_axis_1e18_per_ohm_m_s": {"a": {"300 K": [0.016, 0.15, 1.4, 7.1], "600 K": [0.011, 0.11, 1.0, 6.2], "900 K": [0.0077, 0.077, 0.73, 5.1]}, "c": {"300 K": [0.069, 0.67, 5.2, 25], "600 K": [0.042, 0.42, 3.7, 21], "900 K": [0.027, 0.27, 2.6, 17]}}, "fermi_level_below_the_valence_band_top_eV": {"300 K": [-0.08, -0.02, 0.06, 0.21], "600 K": [-0.24, -0.12, 0.01, 0.19], "900 K": [-0.43, -0.25, -0.07, 0.15]}, "conductivity_mass_in_electron_masses": {"300 K": [0.84, 0.87, 1.1, 2.1], "600 K": [1.3, 1.3, 1.5, 2.5], "900 K": [2.0, 2.0, 2.1, 3.1]}, "seebeck_mass_in_electron_masses": {"300 K": [0.9, 0.92, 1.0, 1.4], "600 K": [1.2, 1.2, 1.3, 1.5], "900 K": [1.4, 1.4, 1.4, 1.6]}, "highest_power_factor_over_relaxation_time_1e10_W_per_m_K2_s": {"300 K": 4.3, "600 K": 11, "900 K": 16}, "doping_at_that_power_factor_per_cm3": {"300 K": 2e+20, "600 K": 3e+20, "900 K": 5e+20}, "seebeck_coefficient_at_that_power_factor_microvolt_per_K": {"300 K": 107, "600 K": 151, "900 K": 167}, "gap_of_these_bands_eV": 2.3}, "structure": {"cell": {"a": 10.406, "c": 5.838}, "sites": [["La", "3d", 0.1244, 0.357, 0], ["La", "3d", 0.3565, 0.2312, 0.4929], ["Mg", "1a", 0, 0, 0.7607], ["Ge", "1b", "1/3", "2/3", 0.4169], ["Ge", "1c", "2/3", "1/3", 0.9077], ["S", "1b", "1/3", "2/3", 0.7895], ["S", "1c", "2/3", "1/3", 0.2812], ["S", "3d", 0.0865, 0.2443, 0.5237], ["S", "3d", 0.1092, 0.5885, 0.2673], ["S", "3d", 0.244, 0.1601, -0.0004], ["S", "3d", 0.5216, 0.1087, 0.7606]], "relaxed_in": "r²SCAN", "starting_structure": "a calculated one from the Alexandria database"}, "ground_state": {"method": "r²SCAN", "program": "dft", "energy_above_hull_meV_per_atom": 0, "magnetic_order": "none"}, "notes_on_the_results": {"notes": ["The bands have a gap of 2.30 eV, against a gap of 2.32 eV without spin–orbit coupling. r²SCAN puts empty f bands too low and filled ones too high, so these results would be unreliable if the narrow f bands of La lay near a band edge, which this calculation doesn't tell.", "Within 0.3 eV of their top, the valence bands have maxima at Γ (one valley), at Γ (one valley, 0.11 eV lower) and at Γ (one valley, 0.23 eV lower).", "The sums count the calculated bands' states within 1.2 eV of the band edges, with BoltzTraP2's limit on the Fermi function's argument (fd._FD_XMAX) set to 60. For the second set, our script finds the mean squared velocity at each energy in bins of 0.005 meV, on up to eight randomly shifted k-meshes.", "BoltzTraP2 interpolated the bands from 520 k-points that symmetry leaves distinct, and misses further points near the edges by about 3 meV. The crystal's lattice planes lie up to 9.0 Å apart, so each k-point near a band edge was put on a line of 16 across the zone, at right angles to those planes. As a check, the sums were repeated with lines of half as many, with other random shifts. That changes the given tables of Seebeck coefficients and conductivities by 3% or less, with a coefficient's size taken as at least 86 μV/K and at most 500."]}, "run_times": {"this_property": ["r²SCAN+SOC single point with band energies, 3 runs (23 atoms, 24 k-points): from 30 s (bands at 18 k-points) to 5.5 min (bands at 83 k-points) on 16 vCPUs, summing to 7.3 min.", "r²SCAN+SOC single point with band energies, 3 runs (23 atoms, 24 k-points, bands at 145 k-points): 4.0 to 13 min each on 16 vCPUs (Intel Xeon), summing to 26 min.", "BoltzTraP2, band interpolation and Boltzmann transport, 2 runs (23 atoms, 60 bands): 43 s (520 irreducible k-points) and 48 s (228 irreducible k-points) on 4 vCPUs (AMD EPYC).", "BoltzTraP2, band interpolation and search for valleys (23 atoms, 60 bands, 91 irreducible k-points): 4 s on 4 vCPUs (AMD EPYC).", "Together these used 8.9 vCPU-hours."]}}